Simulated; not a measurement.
{"film": "amorphous GeSe₂", "guest": "Sb", "method": "Plane-wave PAW DFT in our DFT code, at Γ, in fixed periodic cells with one added atom of the guest. Many starts were proposed by a learned potential, and r²SCAN found every structure here, with a cutoff of 330 eV, coarse grids and a held total spin. Energies are single points at those structures, with a free spin and the program's search for lower electronic states, in r²SCAN, r²SCAN+rVV10 and PBEsol at 570 eV, and in HSE06 and DD-PBE0 at 510 eV. (The cutoffs are smooth, and the program's warnings quote their upper ends, 10% higher.) Another method may prefer another site, spin or path than r²SCAN's. DD-PBE0 is PBE0 with 1/ε∞ of exact exchange, here 0.18. A full shell with a wide gap was tested for a magnetic state only in r²SCAN. There is no spin–orbit coupling, and no thermal or zero-point term. A cell's highest filled and lowest empty Kohn–Sham levels are given where they lie at the guest, shifted for its images, which can put them outside the gap.", "cells": "The film is modelled by 6 periodic cells, with no surface, which were chosen from 10 for a low energy and a wide gap. First a learned NEP potential quenched them from the melt at a median rate of about 0.5 K/ps under 0.3 GPa, and the learned PET-MAD-S 1.6 annealed those. r²SCAN, in an earlier build of our DFT code, then aged each by keeping whichever of over 100 local disturbances lowered it, and r²SCAN+rVV10 relaxed it to zero stress. This record uses 3 of them. ", "check_against_measurements": "We found no measured energy of solution or charge level to check these against. In As₂Se₃, cells with Cu, Ag or Au are stablest at −1 at mid-gap, while tracers of all three drift as about +1 in the real glass. In HSE06, +1 lies under 0.1 eV higher (4% of the gap or less). The guest's Bader charge is nearly the same at both, so the glass holds the two further electrons. Ten ions' bonds in silica, two silicate glasses and As₂Se₃ were a mean of 3.7% from those in X-ray absorption, and mostly too long, which missed our mark of 3%. The measured ions have compensating charges nearby, which these lack, and six are in a glass of another composition.", "known_errors": "Cells scatter by a median 0.14 eV, and in 10 trials another seed's first search moved the stablest energy by a mean of 0.15 eV (each about 6% of a typical one), and at worst by 0.65 eV. In cells four times as large, 9 energies at charge +1 moved by a mean of 0.02 eV (about 1%), 16 at +2 by 0.10 eV (2%), and 10 at higher charges by 0.25 eV (5%), and at worst by 0.53 eV. About a tenth of charged sites have a potential that is centred away from the guest, and can be further off. VASP's r²SCAN, at the same structures, differed from 21 energies of solution by a mean of 0.04 eV (1.5%). A search twice as hard found a site over 0.1 eV lower for 16 of 81 charges, and ended that much higher for 3. Real films have rarer and deeper sites, and other defects, than a few small cells do, and their density may differ.", "film_alone": {"atoms_in_a_cell": {"Ge": 34, "Se": 68}, "density_g_per_cm3": 4.15, "r²SCAN_permittivity_at_Γ_as_a_median_of_three_cells": {"static": 7.86, "optical": 5.7}, "flaws_summed_over_these_cells": {"Ge with 2 bonds": 5, "Ge with 3 bonds": 3, "Se with 3 bonds": 4, "Se with 1 bonds": 1}}, "definitions": "An energy of solution is that of moving one atom from its own crystal (rhombohedral Sb, relaxed in each semilocal method on a dense mesh), or from the vacuum, to the lowest site found in a cell. Any electrons go to or from the middle of that method's gap. A real contact sets another Fermi level, and each eV higher adds the charge × 1 eV, so a negative energy needn't mean that the metal dissolves. A charge is the whole cell's, and needn't be the guest's oxidation state. Its images are corrected by Kumagai and Oba's scheme. Charges from −1 to +5 were tried. A learned potential relaxed over 100 starts in a cell, in its voids and its bonds, and at each charge r²SCAN relaxed the lowest few and some others. The guest replaces no atom, so a slow reaction with the film could end lower. A charge has values only if r²SCAN leaves no loose electron, hole or spin in the film in at least half of the cells, though the film's own bonds may take up or give a pair of electrons. A level under 0 or over the gap lies in a band. Two of the film's atoms count as bonded up to 0.33 Å over their covalent radii's sum, unless both are Si, Ge, B or P and they share two or more N, O or C neighbours. A bond is listed as broken or made only if their distance also changes by over 0.5 Å, and a metal's contacts with metals, Si or Ge aren't listed.", "stablest_charge_at_mid-gap": {"r²SCAN": "−1", "r²SCAN+rVV10": "−1", "PBEsol": "−1", "HSE06": "−1", "DD-PBE0": "−1"}, "its_mean_energy_of_solution_eV": {"from_its_crystal": {"r²SCAN": -0.17, "r²SCAN+rVV10": -0.31, "PBEsol": -0.21}, "from_the_free_atom": {"r²SCAN": -2.71, "r²SCAN+rVV10": -3.1, "PBEsol": -3.31, "HSE06": -2.5, "DD-PBE0": -2.55}}, "references'_moments_μB": {"the_free_atom": 3.0}, "methods_agree_on": {"the_stablest_charge": true, "the_sign_from_its_crystal": true, "the_sign_from_the_free_atom": true}, "by_charge": {"−1": {"mean_from_its_crystal_eV": {"r²SCAN": -0.17, "r²SCAN+rVV10": -0.31, "PBEsol": -0.21}, "mean_from_the_free_atom_eV": {"r²SCAN": -2.71, "r²SCAN+rVV10": -3.1, "PBEsol": -3.31, "HSE06": -2.5, "DD-PBE0": -2.55}, "r²SCAN_lowest_sites": {"cell 1": {"from_its_crystal_eV": -0.26, "charge_correction_in_that_eV": 0.12, "film's_bonds_changed": {"broken": {"Ge–Se": 1, "Se–Se": 1}}, "neighbours_Å": "Se 2.58, Se 2.60, Se 2.61, Se 3.16", "guest's_Bader_charge_e": 0.95, "cell's_moment_μB": 0, "atoms_within_3.6_Å_of_the_guest_xyz": "Se -2.57 0.11 -0.01; Se 0.01 0.32 -2.58; Se 0.69 2.49 0.40; Se 2.98 -0.68 -0.80"}, "cell 2": {"from_its_crystal_eV": 0.14, "charge_correction_in_that_eV": 0.1, "film's_bonds_changed": {"broken": {"Ge–Se": 2, "Se–Se": 1}, "made": {"Ge–Se": 1}}, "neighbours_Å": "Se 2.60, Se 2.66, Ge 2.68, Se 3.14", "guest's_Bader_charge_e": 0.76, "cell's_moment_μB": 0, "atoms_within_3.6_Å_of_the_guest_xyz": "Se 2.33 -1.16 0.07; Se 0.97 2.45 0.39; Ge -0.05 0.97 -2.50; Se -1.54 -2.47 -1.17; Se -3.13 1.01 -0.50; Se -1.05 1.42 2.93"}, "cell 3": {"from_its_crystal_eV": -0.4, "charge_correction_in_that_eV": 0.15, "film's_bonds_changed": {"broken": {"Ge–Se": 3, "Se–Se": 1}, "made": {"Ge–Se": 2}}, "neighbours_Å": "Se 2.62, Se 2.63, Ge 2.69", "guest's_Bader_charge_e": 0.77, "cell's_moment_μB": 0, "atoms_within_3.6_Å_of_the_guest_xyz": "Se -2.43 0.96 -0.26; Se 0.63 1.15 -2.28; Ge 0.83 1.99 1.61; Se -1.55 -1.40 2.58; Se -1.25 -3.08 -1.03; Ge -2.92 0.54 2.02"}}}, "+1": {"mean_from_its_crystal_eV": {"r²SCAN": 0.07, "r²SCAN+rVV10": -0.05, "PBEsol": -0.1}, "mean_from_the_free_atom_eV": {"r²SCAN": -2.47, "r²SCAN+rVV10": -2.84, "PBEsol": -3.2, "HSE06": -2.45, "DD-PBE0": -2.47}, "r²SCAN_lowest_sites": {"cell 1": {"from_its_crystal_eV": 0.09, "charge_correction_in_that_eV": 0.14, "film's_bonds_changed": {"broken": {"Ge–Se": 2}, "made": {"Ge–Se": 1}}, "neighbours_Å": "Se 2.66, Ge 2.67, Ge 2.68, Se 2.90", "guest's_Bader_charge_e": 0.66, "cell's_moment_μB": 0, "atoms_within_3.6_Å_of_the_guest_xyz": "Se -0.12 -2.66 0.14; Ge -0.78 0.32 2.53; Ge -2.63 -0.30 -0.41; Se -0.41 2.86 -0.17; Se 1.27 -0.03 -2.98; Se 2.79 2.22 -0.21"}, "cell 2": {"from_its_crystal_eV": 0.47, "charge_correction_in_that_eV": 0.16, "film's_bonds_changed": {"broken": {"Ge–Se": 1, "Se–Se": 1}}, "neighbours_Å": "Se 2.59, Se 2.65, Se 2.66", "guest's_Bader_charge_e": 1.01, "cell's_moment_μB": 0, "atoms_within_3.6_Å_of_the_guest_xyz": "Se 2.14 0.42 1.40; Se 0.82 -2.44 -0.64; Se -1.42 -1.08 1.97; Ge -0.16 -3.01 1.42; Se -0.79 -1.09 -3.14"}, "cell 3": {"from_its_crystal_eV": -0.34, "charge_correction_in_that_eV": 0.15, "film's_bonds_changed": {"broken": {"Ge–Se": 2}, "made": {"Ge–Se": 1}}, "neighbours_Å": "Se 2.54, Se 2.63, Ge 2.70", "guest's_Bader_charge_e": 0.75, "cell's_moment_μB": 0, "atoms_within_3.6_Å_of_the_guest_xyz": "Se 0.63 2.43 -0.39; Se -2.52 0.33 -0.66; Ge 0.38 -0.63 -2.60"}}}, "+3": {"mean_from_its_crystal_eV": {"r²SCAN": 2.21, "r²SCAN+rVV10": 2.07, "PBEsol": 1.74}, "mean_from_the_free_atom_eV": {"r²SCAN": -0.33, "r²SCAN+rVV10": -0.72, "PBEsol": -1.36, "HSE06": -0.33, "DD-PBE0": -0.41}, "r²SCAN_lowest_sites": {"cell 1": {"from_its_crystal_eV": 2.11, "charge_correction_in_that_eV": 1.27, "film's_bonds_changed": {"broken": {"Ge–Se": 1, "Se–Se": 1}, "made": {"Ge–Se": 2}}, "neighbours_Å": "Se 2.60, Se 2.65, Se 2.75", "guest's_Bader_charge_e": 1.03, "cell's_moment_μB": 0, "atoms_within_3.6_Å_of_the_guest_xyz": "Se 0.38 2.10 1.49; Se 0.82 -1.39 2.10; Se -2.51 0.16 1.12; Se 2.31 1.53 -1.60; Ge -1.12 -0.40 3.05; Ge 2.61 2.22 0.69"}, "cell 2": {"from_its_crystal_eV": 2.29, "charge_correction_in_that_eV": 0.93, "film's_bonds_changed": {"broken": {"Ge–Se": 1}, "made": {"Ge–Se": 1}}, "neighbours_Å": "Se 2.53, Ge 2.65, Se 2.93, Se 3.05", "guest's_Bader_charge_e": 0.77, "cell's_moment_μB": 0, "atoms_within_3.6_Å_of_the_guest_xyz": "Se 1.93 -0.93 -1.34; Ge -0.86 1.59 -1.94; Se -1.65 -2.06 -1.28; Se 1.27 2.67 0.78"}, "cell 3": {"from_its_crystal_eV": 2.22, "charge_correction_in_that_eV": 1.45, "film's_bonds_changed": {"broken": {"Ge–Se": 1}, "made": {"Ge–Se": 1}}, "neighbours_Å": "Se 2.57, Se 2.74, Se 2.92, Se 3.01", "guest's_Bader_charge_e": 1.04, "cell's_moment_μB": 0, "atoms_within_3.6_Å_of_the_guest_xyz": "Se -1.22 -0.74 -2.13; Se -0.30 2.72 0.01; Se 2.12 0.71 -1.89; Se -2.86 0.35 0.88; Ge 0.64 2.61 -2.26; Ge 0.82 -0.82 -3.32; Se 1.82 1.11 2.88"}}}, "+5": {"mean_from_its_crystal_eV": {"r²SCAN": 5.22, "r²SCAN+rVV10": 5.09, "PBEsol": 4.41}, "mean_from_the_free_atom_eV": {"r²SCAN": 2.68, "r²SCAN+rVV10": 2.3, "PBEsol": 1.31, "HSE06": 2.62, "DD-PBE0": 2.51}, "r²SCAN_lowest_sites": {"cell 1": {"from_its_crystal_eV": 5.07, "charge_correction_in_that_eV": 3.24, "film's_bonds_changed": {"broken": {"Ge–Se": 2}, "made": {"Ge–Se": 3}}, "neighbours_Å": "Se 2.60, Se 2.85, Se 2.86, Se 2.93, Se 3.04, Ge 3.14", "guest's_Bader_charge_e": 1.04, "cell's_moment_μB": 0, "atoms_within_3.6_Å_of_the_guest_xyz": "Se -1.13 0.62 -2.26; Se 2.39 0.91 -1.25; Se -0.44 -2.71 -0.80; Se -2.65 -0.52 1.12; Se -0.16 3.03 0.07; Ge 0.56 2.26 -2.10; Ge -1.75 -2.78 1.26"}, "cell 2": {"from_its_crystal_eV": 5.41, "charge_correction_in_that_eV": 2.9, "film's_bonds_changed": {"broken": {"Ge–Se": 1, "Se–Se": 1}, "made": {"Ge–Se": 2, "Se–Se": 1}}, "neighbours_Å": "Se 2.55, Se 2.62, Se 2.97", "guest's_Bader_charge_e": 1.02, "cell's_moment_μB": 0, "atoms_within_3.6_Å_of_the_guest_xyz": "Se 1.22 0.65 -2.14; Se -2.19 -0.30 -1.42; Se 0.27 2.51 1.56; Se 3.01 0.81 1.15; Ge -0.71 -0.16 -3.28; Se -1.07 -3.37 -0.22"}, "cell 3": {"from_its_crystal_eV": 5.17, "charge_correction_in_that_eV": 3.02, "film's_bonds_changed": {"broken": {"Se–Se": 1}, "made": {"Ge–Se": 1, "Se–Se": 1}}, "neighbours_Å": "Se 2.54, Se 2.69, Se 2.82", "guest's_Bader_charge_e": 1.01, "cell's_moment_μB": 0, "atoms_within_3.6_Å_of_the_guest_xyz": "Se 0.25 0.81 -2.39; Se -0.53 -2.64 0.02; Se -2.71 0.23 0.73"}}}}, "charges_with_no_value": {"0": "In r²SCAN much of the spin lies in the film, away from the guest, in most or all of the cells.", "+2": "In r²SCAN a hole lies in the film, or in a new bond between its anions, in most or all of the cells.", "+4": "In r²SCAN a hole lies in the film, or in a new bond between its anions, in most or all of the cells."}, "doubts": ["Some of these results are doubtful; see the notes after them."], "notes_on_the_results": {"doubts": ["No lower charge than the stablest was tried.", "At charge −1 in cell 1, the guest binds to or undoes a flaw of the cell's own (Ge with 2 bonds), which may hold some of the charge, and may be rarer in a real film.", "At charge −1 in cell 3, the guest binds to or undoes a flaw of the cell's own (Se with 3 bonds), which may hold some of the charge, and may be rarer in a real film.", "At charge +1 in cell 1, the guest binds to or undoes a flaw of the cell's own (Ge with 2 bonds, Se with 3 bonds), which may hold some of the charge, and may be rarer in a real film.", "At charge +1 in cell 3, the guest binds to or undoes a flaw of the cell's own (Se with 1 bonds), which may hold some of the charge, and may be rarer in a real film.", "At charge +3 in cell 1, the guest binds to or undoes a flaw of the cell's own (Ge with 2 bonds, Se with 3 bonds), which may hold some of the charge, and may be rarer in a real film.", "At charge +3 in cell 2, the guest binds to or undoes a flaw of the cell's own (Ge with 3 bonds), which may hold some of the charge, and may be rarer in a real film.", "At charge +3 in cell 3, the guest binds to or undoes a flaw of the cell's own (Se with 1 bonds), which may hold some of the charge, and may be rarer in a real film.", "At charge +5 in cell 1, the guest binds to or undoes a flaw of the cell's own (Ge with 2 bonds, Se with 3 bonds), which may hold some of the charge, and may be rarer in a real film.", "At charge +5 in cell 2, the guest binds to or undoes a flaw of the cell's own (Ge with 3 bonds), which may hold some of the charge, and may be rarer in a real film.", "At charge +5 in cell 3, the guest binds to or undoes a flaw of the cell's own (Ge with 3 bonds, Se with 1 bonds), which may hold some of the charge, and may be rarer in a real film."]}, "run_times": ["the guest's starting places, by geometry alone, 3 runs: 11 to 16 s each on 4 vCPUs (AMD EPYC 9755).", "relaxations with a learned potential, and not DFT, 42 runs (103 atoms): 2 to 15 s each on one shared H100.", "relaxations at each charge, in r²SCAN at the searches' cutoff, in our DFT code, 3 runs (103 atoms): 212 to 321 s each on one H100.", "single points in r²SCAN, then r²SCAN+rVV10, then PBEsol, with the search for lower states, in our DFT code, 15 runs (102 to 103 atoms): 239 to 731 s each on 8 vCPUs (AMD EPYC, AMD EPYC 9755).", "single points in HSE06, then DD-PBE0, with the search for lower states, in our DFT code, 3 runs (102 atoms): 45 to 49 s each on one H200.", "single points in HSE06, then DD-PBE0, with the search for lower states, in our DFT code, 12 runs (103 atoms): 48 to 71 s each on one H100.", "relaxations of the film with the guest taken out, in r²SCAN at the searches' cutoff, in our DFT code, 3 runs (102 atoms): 889 to 1,657 s each on 4 vCPUs (AMD EPYC 9755).", "single points in r²SCAN, with the search for lower states, in our DFT code, 3 runs (102 atoms): 521 to 923 s each on 8 vCPUs (AMD EPYC 9755).", "the free atom in r²SCAN, in our DFT code (1 atoms): 38 s on 8 vCPUs (AMD EPYC).", "the free atom in r²SCAN+rVV10, in our DFT code (1 atoms): 64 s on 8 vCPUs (AMD EPYC).", "the free atom in PBEsol, in our DFT code (1 atoms): 25 s on 8 vCPUs (AMD EPYC).", "the free atom in HSE06, in our DFT code (1 atoms): 30 s on 8 vCPUs (AMD EPYC).", "the free atom in DD-PBE0, in our DFT code (1 atoms): 35 s on 8 vCPUs (AMD EPYC 9755).", "the guest's own crystal, relaxed in r²SCAN, in our DFT code (2 atoms): 23 s on 8 vCPUs (AMD EPYC).", "the guest's own crystal, relaxed in r²SCAN+rVV10, in our DFT code (2 atoms): 21 s on 8 vCPUs (AMD EPYC).", "the guest's own crystal, relaxed in PBEsol, in our DFT code (2 atoms): 15 s on 8 vCPUs (AMD EPYC)."]}